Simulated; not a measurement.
{"formula": "V3Co4Zn", "space_group": "P4/mmm", "property": "magnetocrystalline anisotropy and orbital moments", "method": {"name": "r²SCAN with spin–orbit coupling, in the projected form, by second variation, summed by tetrahedra, without the spins' canting", "program": "dft", "known_error": "On 20 ferromagnetic metals in our tests, given their measured structures and orders, it had the measured easy direction for 16 and the anisotropy constant within a factor of two for 10, but another order can reverse its sign. r²SCAN has no unique form for spins that can tilt. On 60 random magnets with small cells, in the DFT code but with smearing, older PAW data and coarser k-meshes, the spin–orbit part in its multicollinear form, which we trust less, differed from the projected form's by a median of 21%, and had the other sign for 6."}, "notes": ["The anisotropy is for 0 K, and includes the dipolar energy. We haven't tested the orbital moments against measurements.", "An element's sites are numbered as they come in the structure.", "The remaining notes are on the crystal's structure and ground state.", "r²SCAN puts the magnetic metals Cr, Fe and Co too low in energy beside many of their compounds, so one that has been made can seem unstable, most of all where that element is among its competing phases.", "r²SCAN can give a metal moments that are too large, or that the real one lacks, and can choose the wrong order."], "caution": "Some of these results are doubtful; see the notes after them.", "values": {"anisotropy_constant_MJ_per_m3": -0.052, "anisotropy_energy_meV_per_magnetic_atom": -0.0077, "easy_plane_at_right_angles_to": "c", "direction_is_clear_of_the_k_point_error": true, "field_that_turns_it_out_of_the_plane_T": 0.21, "spin_magnetisation_T": 0.61, "orbital_moments_μB": {"spins along c": {"V2": -0.011, "V3": 0.008, "Co": 0.037}, "spins along a": {"V2": -0.006, "V3": 0.006, "Co": 0.037}}}, "structure": {"cell": {"a": 4.068, "c": 5.72}, "sites": [["V", "1a", 0, 0, 0], ["V", "1b", 0, 0, 0.5], ["V", "1c", 0.5, 0.5, 0], ["Co", "4i", 0, 0.5, 0.2436], ["Zn", "1d", 0.5, 0.5, 0.5]], "relaxed_in": "r²SCAN", "starting_structure": "a calculated one from the Alexandria database"}, "ground_state": {"method": "r²SCAN", "program": "dft", "energy_above_hull_meV_per_atom": 44, "magnetic_order": "ferromagnetic"}, "notes_on_the_results": {"notes": ["Spin–orbit coupling is added to the collinear state by second variation. In r²SCAN the spin moments within atomic spheres are V1 0.29, V2 −0.22, V3 0.22, Co 1.31, Zn −0.05 μB.", "The spins lie in the plane at right angles to c. Along c they cost 0.0077 meV per magnetic atom more, so K = −0.052 MJ/m³, to within about 0.024 from the k-points and how they are summed.", "In meV per magnetic atom, the energy along a less that along c is made of +0.0007 from spin–orbit coupling in second variation with smearing, −0.0070 from removing the smearing and −0.0014 from the dipolar fields between the atoms (without a sample's shape). Half the change in each element's spin–orbit energy is V −0.0040, Co +0.0075, Zn −0.0025. That splits what two elements cause together equally between them, and would add up to the first part if second order were exact. The shares leave out what removing the smearing adds, so they are at best a rough guide to which element causes the anisotropy.", "Orbital moments are means over a site's atoms, projected on orthogonalised (Löwdin) atomic orbitals, in second variation, and positive where parallel to the atom's spin.", "As a magnet it has no easy axis, and so no magnetic hardness.", "The elements' parts nearly cancel, so second variation may be far off a self-consistent result.", "The dipolar part is summed over the spin density of the run without spin–orbit coupling. It leaves out each atom's field on itself, taking an atom to be all the points that lie nearest to it. With touching spheres as the atoms, it would be −0.0015 meV per magnetic atom, in place of −0.0014.", "In its projected form, r²SCAN sees the spin density only along the direction that is being tested, so a tilt of the spins away from that direction has no exchange field. Symmetry lets the spins cant when they lie along some of these directions. The projected form leaves out the energy of that canting, which can exceed the whole anisotropy, and reverse its sign.", "By the DFT code's own check, second variation's spin–orbit part may be off even in sign, through terms of higher order in the coupling or too coarse a k-mesh.", "The finest k-mesh has 4,536 points. The directions' energies are summed on it by tetrahedra, which have no smearing but converge more slowly with the k-mesh. The density, the spin and orbital moments and the elements' shares have a Gaussian smearing of 0.1 eV. The PAW data and the cutoff, of 561 eV, are the defaults of the DFT code."]}, "run_times": {"this_property": ["r²SCAN single point (8 atoms, 567 k-points, spin-polarised): 13 s on 4 vCPUs (Intel Xeon).", "NumPy and SciPy, dipolar sum over the spin density: 2 s on 4 vCPUs (Intel Xeon).", "r²SCAN single point with force-theorem magnetic anisotropy, continued from the converged state (8 atoms, 567 k-points, 4,536-point k-mesh for the non-self-consistent bands, spin-polarised): 3.4 min on 4 vCPUs (Intel Xeon).", "Together these used 14 vCPU-minutes."]}}